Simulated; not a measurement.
{"series": "Loss of a proton from M(II) with 2 × 1,2,4-triazole, at a net charge of +2", "what_changes": "the element M", "about": "These values are gathered from the members' own records, and the series may have further members that aren't given here. A pair of members is compared in the methods that have both. The methods disagree on it if two put it in opposite orders, each by more than any stated margin, and it's otherwise too close to tell if one is within that margin. Signs are counted likewise. A percentage is null where the mean size is within the margin. Agreement between methods doesn't show that they're right.", "quantities": [{"quantity": "pKa, with 12 outer waters", "methods_and_checks": ["Single points in def2-TZVPD and SMD water, with any CCSD(T) in a local approximation (DLPNO) and near its basis limit, on B3LYP-D4's structures and vibrations of the lowest forms that a learned potential proposed, at 25 °C. Any CCSD(T) has ωB97M-V's outer waters. All methods share their arrangements, which scatter by about 6 kJ/mol a solute, so small differences between members may be chance. Against 183 pKa values of complexes and oxoacids that were measured, or follow from measured constants, ωB97M-V's values with 12 outer waters were 1.6 powers of ten off on average (26% of their mean size), with a mean error of −0.3. The other methods' average misses were: PBE0-D3(BJ) 2.2, r²SCAN-D4 2.6, CCSD(T) 2.1 (on 81). Between like-charged cases that differ only in the ion or the ligand, the 1548 changes were off by 55% of their measured mean size, and 90% of the 1221 of a power of ten or more had the right sign. Within one oxidation state, the 563 changes were off by 80% of their measured mean size, and 85% of the 362 of a power of ten or more had the right sign. The check of ωB97M-V, whose marks were 2 powers of ten, 50% and 85%, was missed. "], "members": [{"member": "Co", "note": "[Co(C₂H₃N₃)₂(H₂O)₄]²⁺ ⇌ [Co(C₂H₂N₃)(C₂H₃N₃)(H₂O)₄]⁺ + H⁺.", "ωB97M-V": 8.4, "PBE0-D3(BJ)": 6.6, "r²SCAN-D4": 5.9}, {"member": "Ni", "note": "[Ni(C₂H₃N₃)₂(H₂O)₄]²⁺ ⇌ [Ni(C₂H₂N₃)(C₂H₃N₃)(H₂O)₄]⁺ + H⁺.", "ωB97M-V": 8.6, "PBE0-D3(BJ)": 6.3, "r²SCAN-D4": 6.2}, {"member": "Cu", "note": "[Cu(C₂H₃N₃)₂(H₂O)₃]²⁺ ⇌ [Cu(C₂H₂N₃)(C₂H₃N₃)(H₂O)₃]⁺ + H⁺.", "ωB97M-V": 4.4, "PBE0-D3(BJ)": 2.3, "r²SCAN-D4": 1.8}, {"member": "Zn", "note": "[Zn(C₂H₃N₃)₂(H₂O)₄]²⁺ ⇌ [Zn(C₂H₂N₃)(C₂H₃N₃)(H₂O)₄]⁺ + H⁺.", "ωB97M-V": 4.5, "PBE0-D3(BJ)": 3.9, "r²SCAN-D4": 3.6}], "agreement": {"margin": 0.5, "all methods": {"on_each_member's_sign": {"agree": 4, "disagree": 0}, "on_each_pair's_order": {"agree": 4, "disagree": 0, "too_close_to_tell": 2}}, "PBE0-D3(BJ) against ωB97M-V": {"on_each_member's_sign": {"agree": 4, "disagree": 0}, "on_each_pair's_order": {"agree": 4, "disagree": 0, "too_close_to_tell": 2}, "mean_difference": -1.7, "mean_absolute_difference_as_percent_of_the_mean_size": 26.3, "mean_absolute_difference_in_changes_between_members_as_percent_of_their_mean_size": 32.7}, "r²SCAN-D4 against ωB97M-V": {"on_each_member's_sign": {"agree": 4, "disagree": 0}, "on_each_pair's_order": {"agree": 4, "disagree": 0, "too_close_to_tell": 2}, "mean_difference": -2.1, "mean_absolute_difference_as_percent_of_the_mean_size": 32.4, "mean_absolute_difference_in_changes_between_members_as_percent_of_their_mean_size": 31.5}}}, {"quantity": "pKa, with no outer waters", "methods_and_checks": ["Single points in def2-TZVPD and SMD water, with any CCSD(T) in a local approximation (DLPNO) and near its basis limit, on B3LYP-D4's structures and vibrations of the lowest forms that a learned potential proposed, at 25 °C. Each species' form was chosen by ωB97M-V, allowing for outer waters, and so needn't be its lowest without them, or in another method. Against 184 pKa values of complexes and oxoacids that were measured, or follow from measured constants, ωB97M-V's values with no outer waters were 3.7 powers of ten off on average (61% of their mean size), with a mean error of −1.6. The other methods' average misses were: PBE0-D3(BJ) 3.7, r²SCAN-D4 3.6, LC-ωPBE-D3(BJ) 3.8, CCSD(T) 4.3 (on 98). Between like-charged cases that differ only in the ion or the ligand, the 1583 changes were off by 91% of their measured mean size, and 87% of the 1256 of a power of ten or more had the right sign. Within one oxidation state, the 564 changes were off by 118% of their measured mean size, and 85% of the 363 of a power of ten or more had the right sign. The check of ωB97M-V, whose marks were 2 powers of ten, 50% and 85%, was missed. "], "members": [{"member": "Co", "note": "[Co(C₂H₃N₃)₂(H₂O)₄]²⁺ ⇌ [Co(C₂H₂N₃)(C₂H₃N₃)(H₂O)₄]⁺ + H⁺.", "ωB97M-V": 4.9, "PBE0-D3(BJ)": 7.2, "r²SCAN-D4": 5.8, "LC-ωPBE-D3(BJ)": 8.4}, {"member": "Ni", "note": "[Ni(C₂H₃N₃)₂(H₂O)₄]²⁺ ⇌ [Ni(C₂H₂N₃)(C₂H₃N₃)(H₂O)₄]⁺ + H⁺.", "ωB97M-V": 5.1, "PBE0-D3(BJ)": 7.3, "r²SCAN-D4": 5.9, "LC-ωPBE-D3(BJ)": 8.3}, {"member": "Cu", "note": "[Cu(C₂H₃N₃)₂(H₂O)₃]²⁺ ⇌ [Cu(C₂H₂N₃)(C₂H₃N₃)(H₂O)₃]⁺ + H⁺.", "ωB97M-V": 2.4, "PBE0-D3(BJ)": 4.7, "r²SCAN-D4": 3.2, "LC-ωPBE-D3(BJ)": 5.6}, {"member": "Zn", "note": "[Zn(C₂H₃N₃)₂(H₂O)₄]²⁺ ⇌ [Zn(C₂H₂N₃)(C₂H₃N₃)(H₂O)₄]⁺ + H⁺.", "ωB97M-V": 4.3, "PBE0-D3(BJ)": 6.8, "r²SCAN-D4": 5.6, "LC-ωPBE-D3(BJ)": 7.8}], "agreement": {"margin": 0.5, "all methods": {"on_each_member's_sign": {"agree": 4, "disagree": 0}, "on_each_pair's_order": {"agree": 3, "disagree": 0, "too_close_to_tell": 3}}, "PBE0-D3(BJ) against ωB97M-V": {"on_each_member's_sign": {"agree": 4, "disagree": 0}, "on_each_pair's_order": {"agree": 3, "disagree": 0, "too_close_to_tell": 3}, "mean_difference": 2.33, "mean_absolute_difference_as_percent_of_the_mean_size": 55.7, "mean_absolute_difference_in_changes_between_members_as_percent_of_their_mean_size": 10.3}, "r²SCAN-D4 against ωB97M-V": {"on_each_member's_sign": {"agree": 4, "disagree": 0}, "on_each_pair's_order": {"agree": 3, "disagree": 0, "too_close_to_tell": 3}, "mean_difference": 0.95, "mean_absolute_difference_as_percent_of_the_mean_size": 22.8, "mean_absolute_difference_in_changes_between_members_as_percent_of_their_mean_size": 18.4}, "LC-ωPBE-D3(BJ) against ωB97M-V": {"on_each_member's_sign": {"agree": 4, "disagree": 0}, "on_each_pair's_order": {"agree": 4, "disagree": 0, "too_close_to_tell": 2}, "mean_difference": 3.35, "mean_absolute_difference_as_percent_of_the_mean_size": 80.2, "mean_absolute_difference_in_changes_between_members_as_percent_of_their_mean_size": 13.8}}}]}